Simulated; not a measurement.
{"material": "Cmcm TiSi₂(021) on Cmcm Pd₃S(001)", "family": "joints between two conductors", "design": {"substrate": "Pd3S", "film": "TiSi2 Cmcm", "fit": 1}, "method": "One abrupt interface between two stoichiometric slabs in vacuum, at 0 K, with the film strained to the substrate. Indices are on the axes of each space group's standard setting. Each crystal was relaxed beforehand in r²SCAN+rVV10 in VASP. The learned potential PET-MAD ranked its faces and endings, and with D3 chose the arrangement, and but for magnetic metals and some other magnets set the film's thinning and inner displacements and each slab's far face, which DFT holds as they are. r²SCAN+rVV10 in our DFT code (PAW, 480 eV, dipole correction) relaxed up to 6 Å on each side of the interface, and the same atoms of each slab alone, for up to three pairs of endings. The values are those of the pair with the highest work of separation less the cost of its two cuts, which is the potential's less what the bare slabs gain in DFT.", "check_against_measurements": {"summary": "The works were compared with published values for 30 pairs. The 6 pairs of solid elements, whose values rest on estimated surface energies, were 0.27 J/m² off (root mean square), but the 24 of a metal on a carbide, nitride or boride, mostly measured as liquid drops and then raised by 28% (the median by which the solid metals' calculated surface energies exceed their liquids' measured surface tensions), were 1.3 J/m² too high on average, and their differences hardly beat predicting none (1.15 against 1.26 J/m²). The work functions of 41 faces, nearly all of elements, were 0.31 eV off, and 0.11 eV too low on average. Works between other compounds, and the distance, are unchecked. About a fifth of the library was added after this comparison: most of its magnets, ordered alloys and semimetals, every crystal of over 24 atoms, and those with Pr, Nd or a noble gas.", "properties": {"work of separation": {"bar": "missed, with an error in a change of 1.18 J/m², against a bar of 0.45 and 1.44 for predicting no change", "least_change_taken_as_resolved": "1.45 J/m²"}, "contact potential": {"bar": "missed, with an error in a change of 0.41 eV, against a bar of 0.30 and 0.82 for predicting no change", "least_change_taken_as_resolved": "0.45 eV"}}}, "warnings": ["Nothing tests how far the two crystals would react in time, or whether this interface could be grown. Other faces, endings or oxygen contents can give very different values."], "caution": "Some of these results are doubtful; see the notes after them.", "substrate": {"formula": "Pd3S", "space_group": "Cmcm", "lattice_lengths_A": [7.367, 5.358, 6.299], "face": "(001)", "cells_in_the_ending": 1, "outer_planes_before_relaxing": "Pd, Pd₂S at 1.6 Å", "on_the_relaxed_bare_face": "each element's outermost atom lies at a depth of 0.0 Å for Pd and 0.5 Å for S", "bare_work_function_eV": 4.7}, "film": {"formula": "TiSi2", "space_group": "Cmcm", "lattice_lengths_A": [3.522, 13.501, 3.563], "face": "(021)", "cells_in_the_ending": 1, "outer_planes_before_relaxing": "Si, Si at 0.4 Å, Ti₂ at 1.2 Å, Si at 1.9 Å", "on_the_relaxed_bare_face": "each element's outermost atom lies at a depth of 0.0 Å for Si and 1.0 Å for Ti", "note": "The lattice lengths are the unstrained crystal's, and the bare levels the strained film's.", "bare_work_function_eV": 4.84}, "fit": "3 cells of TiSi₂(021) on 4 of Pd₃S(001), with [3-12] along [1-10], in 78.9 Å² and 136 atoms; the film is strained by +1.4% and −3.5% in the plane and +0.1% along its normal", "values": {"work_of_separation_J_per_m2": 3.07, "shortest_distance_across_A": 2.26, "contact_potential_eV": 0.14}, "standard_errors": {}, "definitions": {"work_of_separation_J_per_m2": "The energy to part the interface into two relaxed slabs, with the film still strained.", "shortest_distance_across_A": "The shortest distance between an atom of the substrate and one of the film.", "contact_potential_eV": "The film's work function less the substrate's, on the bare faces that join."}, "search": ["the learned potential PET-MAD, with D3's dispersion, relaxed 32 placings of 2 pairs of endings, and has a work of separation of 3.21 J/m² for this one", "Pd₃S ends, before relaxing and in one cell of its face, in Pd, Pd₂S at 1.6 Å", "TiSi₂ ends, before relaxing and in one cell of its face, in Si, Si at 0.4 Å, Ti₂ at 1.2 Å, Si at 1.9 Å"], "other_endings": ["in the same DFT with Pd₃S ending in Pd₂S, Pd at 1.6 Å, which ranks 0.71 J/m² behind: contact potential −0.60 eV and work of separation 2.37 J/m², with a bare work function of 5.44 eV for Pd₃S and Si–Pd nearest across (its joined cell's furthest atom, of Si, moved 1.58 Å; less sure, for a rearranged joined cell and the start of a reaction or of mixing)"], "bonding": "shortest distance across 2.26 Å (Si–Pd, the film's atom first); contacts within 1.17 times their covalent radii and 0.7 Å of both atoms' shortest: Si–Pd 24.1 per nm² at 2.26–2.90 Å, Ti–Pd 10.1 per nm² at 2.77–3.07 Å", "structure": {"cell_A": [[9.109, 0.0, 0.0], [2.806, 8.666, 0.0], [0.0, 0.0, 38.4]], "symbols": "Pd Pd S Pd Pd Pd S Pd Pd Pd S Pd Pd Pd S Pd Pd Pd S Pd Pd Pd S Pd Pd Pd S Pd Pd Pd S Pd Pd Pd S Pd Pd Pd S Pd Pd Pd S Pd Pd Pd S Pd Pd Pd S Pd Pd Pd S Pd Pd Pd S Pd Pd Pd S Pd Si Si Ti Ti Si Si Si Si Ti Ti Si Si Si Si Ti Ti Si Si Si Si Ti Ti Si Si Si Si Ti Ti Si Si Si Si Ti Ti Si Si Si Si Ti Ti Si Si Si Si Ti Ti Si Si Si Si Ti Ti Si Si Si Si Ti Ti Si Si Si Si Ti Ti Si Si Si Si Ti Ti Si Si", "substrate_atoms": 64, "positions_from_the_learned_potential_A": [[1.42, 1.89, 7.56], [3.73, 3.57, 7.56], [3.63, 1.27, 7.3], [2.83, 8.64, 8.97], [4.62, 2.35, 10.55], [2.3, 0.67, 10.54], [2.39, 2.98, 10.57], [0.0, 0.0, 12.12], [1.36, 2.01, 13.7], [3.68, 3.65, 13.62], [3.55, 1.36, 13.7], [9.04, 0.09, 15.24], [4.02, 2.03, 17.62], [2.17, 0.02, 17.99], [3.71, 3.89, 16.3], [8.58, 0.48, 18.28], [2.82, 6.23, 7.56], [5.13, 7.9, 7.56], [5.04, 5.6, 7.3], [1.43, 4.31, 8.97], [6.02, 6.68, 10.55], [3.71, 5.0, 10.54], [3.8, 7.31, 10.57], [1.4, 4.33, 12.12], [2.79, 6.34, 13.57], [5.08, 8.0, 13.81], [5.02, 5.67, 13.67], [1.68, 4.55, 15.33], [6.59, 6.67, 16.75], [4.46, 5.68, 18.13], [4.28, 7.35, 16.23], [2.09, 4.08, 18.1], [5.97, 1.89, 7.56], [8.28, 3.57, 7.56], [8.19, 1.27, 7.3], [7.38, 8.64, 8.97], [9.17, 2.35, 10.55], [6.86, 0.67, 10.54], [6.95, 2.98, 10.57], [7.36, 8.67, 12.12], [5.91, 1.99, 13.66], [8.26, 3.69, 13.81], [8.11, 1.37, 13.6], [4.55, 0.15, 15.31], [0.89, 2.19, 16.58], [6.78, 1.26, 16.49], [7.91, 3.31, 16.25], [8.06, 8.45, 18.55], [7.38, 6.23, 7.56], [9.68, 7.9, 7.56], [9.59, 5.6, 7.3], [5.98, 4.31, 8.97], [10.58, 6.68, 10.55], [8.26, 5.0, 10.54], [8.35, 7.31, 10.57], [5.96, 4.33, 12.12], [7.3, 6.32, 13.75], [9.6, 7.99, 13.68], [9.57, 5.69, 13.72], [5.93, 4.34, 15.37], [11.14, 6.76, 16.99], [8.8, 5.2, 17.37], [8.97, 7.59, 16.55], [6.4, 3.52, 18.18], [4.16, 1.48, 31.1], [6.83, 3.42, 30.72], [6.76, 7.78, 30.07], [6.44, 0.92, 29.78], [8.48, 2.41, 29.22], [3.95, 1.32, 28.78], [5.75, 2.63, 28.0], [6.01, 7.24, 27.6], [5.23, 0.04, 26.93], [7.78, 1.9, 26.65], [2.79, 0.48, 26.03], [5.21, 2.24, 25.67], [6.99, 3.53, 24.83], [7.29, 8.18, 24.48], [6.53, 0.99, 23.86], [9.08, 2.81, 23.55], [4.07, 1.39, 22.91], [6.41, 3.1, 22.49], [6.12, 7.32, 21.64], [5.77, 0.47, 21.33], [7.83, 1.96, 20.7], [3.3, 0.85, 20.46], [5.24, 2.25, 19.71], [8.19, 4.29, 19.41], [9.07, 7.26, 31.1], [8.93, 0.53, 30.72], [8.86, 4.89, 30.07], [2.23, 6.7, 29.78], [4.28, 8.19, 29.22], [8.86, 7.1, 28.78], [10.66, 8.41, 28.0], [8.12, 4.35, 27.6], [10.13, 5.82, 26.93], [3.58, 7.68, 26.65], [7.7, 6.26, 26.03], [10.12, 8.02, 25.67], [9.09, 0.64, 24.83], [9.4, 5.29, 24.49], [2.32, 6.78, 23.86], [4.85, 8.61, 23.54], [8.98, 7.21, 22.95], [8.56, 0.25, 22.47], [8.18, 4.41, 21.77], [10.72, 6.26, 21.37], [3.69, 7.74, 20.62], [8.27, 6.58, 20.59], [10.16, 8.09, 19.86], [1.16, 1.95, 18.98], [2.06, 4.37, 31.1], [4.73, 6.31, 30.72], [1.85, 2.0, 30.07], [4.34, 3.81, 29.78], [6.38, 5.3, 29.22], [1.85, 4.21, 28.78], [3.65, 5.52, 28.0], [1.11, 1.46, 27.6], [3.13, 2.93, 26.93], [5.68, 4.79, 26.65], [9.8, 3.37, 26.03], [3.11, 5.13, 25.67], [4.89, 6.42, 24.83], [2.4, 2.39, 24.48], [4.43, 3.87, 23.85], [6.95, 5.73, 23.56], [2.01, 4.32, 22.99], [4.35, 6.05, 22.49], [1.2, 1.51, 21.61], [3.7, 3.31, 21.36], [5.76, 4.82, 20.74], [10.31, 3.8, 20.68], [3.18, 5.17, 19.94], [6.16, 7.0, 19.19]], "relaxed_positions_A": [[1.42, 1.89, 7.56], [3.73, 3.57, 7.56], [3.63, 1.27, 7.3], [2.83, 8.64, 8.97], [4.62, 2.35, 10.55], [2.3, 0.67, 10.54], [2.39, 2.98, 10.57], [0.0, 0.0, 12.12], [1.33, 2.09, 13.72], [3.68, 3.7, 13.67], [3.56, 1.38, 13.68], [9.13, 0.1, 15.24], [3.85, 2.04, 17.77], [2.09, -0.07, 18.03], [3.65, 3.81, 16.28], [8.57, 0.54, 18.34], [2.82, 6.23, 7.56], [5.13, 7.9, 7.56], [5.04, 5.6, 7.3], [1.43, 4.31, 8.97], [6.02, 6.68, 10.55], [3.71, 5.0, 10.54], [3.8, 7.31, 10.57], [1.4, 4.33, 12.12], [2.76, 6.37, 13.62], [5.05, 8.08, 13.65], [5.02, 5.72, 13.63], [1.65, 4.56, 15.33], [6.51, 6.68, 16.78], [4.46, 5.69, 18.22], [4.15, 7.22, 16.3], [2.06, 4.18, 18.1], [5.97, 1.89, 7.56], [8.28, 3.57, 7.56], [8.19, 1.27, 7.3], [7.38, 8.64, 8.97], [9.17, 2.35, 10.55], [6.86, 0.67, 10.54], [6.95, 2.98, 10.57], [7.36, 8.67, 12.12], [5.9, 2.02, 13.66], [8.21, 3.75, 13.85], [8.14, 1.39, 13.63], [4.54, 0.1, 15.26], [0.89, 2.22, 16.62], [6.77, 1.2, 16.47], [7.85, 3.28, 16.27], [8.05, 8.49, 18.59], [7.38, 6.23, 7.56], [9.68, 7.9, 7.56], [9.59, 5.6, 7.3], [5.98, 4.31, 8.97], [10.58, 6.68, 10.55], [8.26, 5.0, 10.54], [8.35, 7.31, 10.57], [5.96, 4.33, 12.12], [7.27, 6.35, 13.77], [9.6, 8.03, 13.68], [9.55, 5.71, 13.71], [5.86, 4.33, 15.41], [11.03, 6.8, 16.9], [8.73, 5.19, 17.45], [8.84, 7.59, 16.58], [6.35, 3.46, 18.18], [4.11, 1.43, 31.21], [6.78, 3.37, 30.83], [6.7, 7.73, 30.18], [6.38, 0.87, 29.89], [8.43, 2.36, 29.33], [3.9, 1.28, 28.89], [5.7, 2.58, 28.11], [5.96, 7.19, 27.71], [5.17, -0.0, 27.04], [7.73, 1.85, 26.76], [2.74, 0.44, 26.14], [5.16, 2.2, 25.78], [6.94, 3.48, 24.94], [7.26, 8.14, 24.56], [6.51, 0.96, 23.95], [9.04, 2.78, 23.62], [4.04, 1.37, 22.99], [6.41, 3.09, 22.59], [6.09, 7.26, 21.69], [5.78, 0.46, 21.37], [7.82, 1.96, 20.74], [3.31, 0.81, 20.53], [5.23, 2.24, 19.76], [8.07, 4.31, 19.47], [9.02, 7.21, 31.21], [8.88, 0.48, 30.83], [8.8, 4.84, 30.18], [2.18, 6.65, 29.89], [4.23, 8.14, 29.33], [8.81, 7.05, 28.89], [10.6, 8.36, 28.11], [8.06, 4.3, 27.71], [10.08, 5.77, 27.04], [3.52, 7.63, 26.76], [7.65, 6.21, 26.14], [10.07, 7.97, 25.78], [9.04, 0.6, 24.94], [9.36, 5.26, 24.56], [2.3, 6.75, 23.95], [4.81, 8.56, 23.61], [8.97, 7.18, 23.02], [8.54, 0.24, 22.56], [8.16, 4.41, 21.82], [10.69, 6.26, 21.4], [3.66, 7.7, 20.67], [8.26, 6.59, 20.64], [10.17, 8.09, 19.88], [1.3, 1.94, 18.97], [2.01, 4.32, 31.21], [4.67, 6.26, 30.83], [1.8, 1.95, 30.18], [4.28, 3.76, 29.89], [6.33, 5.25, 29.33], [1.8, 4.16, 28.89], [3.6, 5.47, 28.11], [1.05, 1.42, 27.71], [3.07, 2.88, 27.04], [5.62, 4.74, 26.76], [9.75, 3.32, 26.14], [3.06, 5.08, 25.78], [4.84, 6.37, 24.94], [2.36, 2.35, 24.55], [4.4, 3.84, 23.94], [6.91, 5.69, 23.63], [1.97, 4.28, 23.04], [4.33, 6.02, 22.57], [1.16, 1.47, 21.64], [3.67, 3.27, 21.4], [5.71, 4.78, 20.79], [10.27, 3.78, 20.69], [3.14, 5.15, 19.98], [6.16, 7.0, 19.24]], "largest_force_eV_per_A": 0.068}, "notes_on_the_results": {"warnings": ["The joined cell has rearranged, moving an atom of Pd in Pd₃S by 1.7 Å, and another search could end elsewhere.", "The crystals have begun to react or mix, and the values include that. These atoms have lost at least half of their shortest bonds to their own crystal, and are bonded to the other: 4 Pd of Pd₃S (from S to Si).", "Alone, the slab of Pd₃S has rearranged, moving an atom of Pd by 1.3 Å. Its bare levels are that slab's, and the work is measured against it."]}, "run_times": ["structure search with the learned potential PET-MAD and D3 (136 atoms): 352 s on 16 vCPUs (AMD EPYC).", "r²SCAN+rVV10 relaxation of a slab in our DFT code, 5 runs (64 to 136 atoms): 80 to 520 s each on 16 vCPUs (AMD EPYC).", "r²SCAN+rVV10 single point of a slab in our DFT code, 5 runs (64 to 136 atoms): 46 to 342 s each on 16 vCPUs (AMD EPYC)."]}